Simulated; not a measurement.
{"step": "Sc(acac)3* → Sc(CH3C(O)CHC(CH2)O)(acac)2* + H*", "covered_by": "CH3*, 10 in the cell, or 4.9 a nm²", "abbreviations": {"acac": "acetylacetonate, C5H7O2"}, "face": "Al₃Sc(111)", "about": "Part of a network of reactions for the thermal atomic layer deposition of Al3Sc on itself. The slab was cut from the crystal at rev-vdW-DF2's lattice (a = 4.094 Å), and is 7.3 Å thick, with its lowest 50% of atoms held and Al and Sc outermost. In rev-vdW-DF2 it had the lowest surface energy of 9 endings of 5 low-index faces that aren't polar, each in its smallest cell, at chemical potentials midway between those of the film's equilibria with its two neighbouring solids. In rev-vdW-DF2's tests of this slab with Cl, CO and an adatom, a finer k-mesh than the energies' moved an energy of adsorption by up to 0.03 eV (2.3%), a wider cell (where the site was the same) by 0.04 eV (2.8%), and more held layers by 0.11 eV (7.6%), where the percentages are of those energies' mean size.", "method": "Plane-wave PAW DFT in our DFT code. rev-vdW-DF2 made the structures and vibrations, from starts that learned potentials proposed, and r²SCAN+rVV10, optB88-vdW and RPBE are single points on those structures. optB88-vdW is close kin to rev-vdW-DF2, so their agreement shows little. RPBE has no dispersion, so it binds large fragments too weakly, to the slab and to each other. A star marks what is adsorbed. Energies are electronic, with no zero-point energy unless they say so. PET-MAD ran with D3 dispersion. The slab is Al84Sc28, with its lowest 56 atoms held, in a cell of 2.03 nm² by 27.5 Å, with a dipole correction. Its k-mesh is 2×2 shifted for structures and 2×2 shifted for energies, which are extrapolated from a Gaussian smearing of 0.2 eV. Each energy had a search for lower electronic states. rev-vdW-DF2's also tested for a magnet, and the other methods have spin only where it found one. In a bond or a structure the slab's atoms are marked (s) and the layer's (l), and z is from the slab's highest atom under the layer alone. Atoms count as bonded within 1.22 times the sum of their covalent radii plus 0.1 Å, and hollows of different stacking aren't told apart. Wavenumbers are with the slab held still, so by the reduced mass the stretch of a bond to one of its atoms is too low, by up to about half where that atom is much the lighter. The layer is held still too, so the stretch of a heavy atom's bond to one of its light atoms can be several times too low. The layer's copies are spectators, and whatever the equation names is added to them. Every structure has that same count, which stay whole on the slab but are arranged anew, and its energy is taken against the layer alone, as its own search arranged it, which needn't be the lowest way. What is added can squeeze the spectators into the rest of a small cell, which can cost more than on a wide face at this coverage. Only a metal atom that is added, bare or in a complex, may bond to spectators, and not if one of its ligands is their like. Any other bond to one counts as another species, and so as another step. Whether such a layer would form, or last at a process's temperature, isn't tested here. Each reactant and product is at its lowest found, in a cell of its own with the whole layer. But Sc(acac)3* was sought by landing the free molecule, so a lower form may lie behind a barrier. A path may pass through such a form, and the values still count from the given one.", "the_layer_alone_in_rev-vdW-DF2": {"copies_by_their_bonds": {"C to 1 Al and 1 Sc": 6, "C to 1 Al and 1 Sc; H to 1 Sc": 4}}, "search": "The learned potential PET-MAD began 18 scans and 40 guesses with the bonds half made, tried tops in 64 further arrangements of the spectators, and refined the lowest. DFT tried 3 of its lowest paths, and a lower one may exist. Moves between sites, of the spectators too, are taken to be faster than the step.", "known_errors": ["Against 15 barriers of small molecules on Ru, Rh, Ir and NiAl, derived from measurements (three are those of functionals that match molecular beams, one of them RPBE), the mean absolute error was 0.41 eV (46% of the mean size) in rev-vdW-DF2, 0.50 (55%) in r²SCAN+rVV10, 0.35 (39%) in optB88-vdW and 0.16 (18%) in RPBE. On average rev-vdW-DF2 put the 7 from the gas 0.56 eV (77%) too low, the 5 splittings on the surface 0.29 eV (31%) too low and the 3 recombinations 0.28 eV (22%) too high. In rev-vdW-DF2, 29 differences between them of over 0.2 eV (0.87 on average) were 58% off, and 86% had the right sign. So rev-vdW-DF2 missed our pass mark (0.2 eV and 25%, with differences under 50% off and 85% right in sign). RPBE met it. Trends between faces are barely tested. No measured case had a halogen, a precursor or a large ligand, or was on Mo or a silicide.", "In all 26 whole reactions that were checked against tabulated enthalpies (of metal halides, carbonyls and RuO₄), all four methods put the way from the gaseous precursor to the film too far uphill, by a mean 1.6 to 1.9 eV a molecule (47% to 57% of the mean size). Their spread doesn't show this error, and how it's shared among the steps is unknown.", "That check is of clean faces. Among spectators only two values were checked, water's binding among O on Ru and CO's barrier to burning among O on Rh (with 0.44 of a layer, against the measured 0.5), and the mean absolute error was 0.18 eV (20% of the mean size) in rev-vdW-DF2, 0.33 (37%) in r²SCAN+rVV10, 0.18 (21%) in optB88-vdW and 0.27 (30%) in RPBE. These are too few for a pass.", "A lower arrangement may exist. A fragment that is no step's reactant has seldom had such a start.", "Of 161 random states and tops on covered faces, a search twice as long from another seed found one lower by over 0.1 eV for 29 (18%), by 1.12 eV at most, and only a higher one for 25. It found one for 1 of the 2 that had none.", "In 14 random cases with no spin in the narrower cells, VASP's r²SCAN+rVV10 gave the saddles' heights over their two ends within 0.008 eV of this program's on average (1.0% of their mean size), and 0.04 eV at worst."], "outcome": "The top is a saddle that was converged on DFT's forces, with a negative curvature along its mode. DFT relaxations from its two sides gave the structures before and after it. Those could stop at 0.05 eV/Å, so either may be a shelf and no true minimum.", "top_above_the_reactants_eV": {"covered": {"rev-vdW-DF2": 1.12, "r²SCAN+rVV10": 1.23, "optB88-vdW": 1.12, "RPBE": 1.22, "range": "0.11 eV, 9% of their mean size (0.11 eV without RPBE)"}, "clean": {"rev-vdW-DF2": 0.7, "r²SCAN+rVV10": 0.69, "optB88-vdW": 0.7, "RPBE": 1.12}}, "top_above_the_free_molecule_eV": {"covered": {"rev-vdW-DF2": -0.33, "r²SCAN+rVV10": -0.39, "optB88-vdW": -0.69, "RPBE": 4.02, "range": "4.71 eV, 347% of their mean size (0.36 eV without RPBE)", "signs": "differ, but only by RPBE's"}, "clean": {"rev-vdW-DF2": -2.22, "r²SCAN+rVV10": -2.42, "optB88-vdW": -2.44, "RPBE": 1.84}}, "rise_of_the_top_from_the_clean_face_eV": {"rev-vdW-DF2": 1.89, "r²SCAN+rVV10": 2.02, "optB88-vdW": 1.75, "RPBE": 2.18, "range": "0.43 eV, 22% of their mean size (0.27 eV without RPBE)", "signs": "agree"}, "rates": {"about": "By transition-state theory, at kT/h over the highest in free energy of the top and the two sides, with no tunnelling, diffusion or count of equivalent paths. Where two fragments meet, a constant is per site, and is to be multiplied by both coverages. The adsorbate's atoms vibrate harmonically on a rigid slab, with imaginary modes and those under 50 cm⁻¹ raised to that, which understates the entropy of what is loosely bound. They leave out the layer's own vibrations and the entropy of its arrangements. The products apart have no energy here, so no rise to them is counted.", "°C": [200, 300, 400], "forward": {"rev-vdW-DF2_zero_point_change_to_the_top_eV": -0.18, "rev-vdW-DF2_prefactor_over_the_top_at_300_°C_per_s": "9.2e+12", "log10_rate_constant_per_s": {"rev-vdW-DF2": [2.8, 4.6, 5.9], "r²SCAN+rVV10": [1.7, 3.7, 5.1], "optB88-vdW": [2.8, 4.7, 6.0], "RPBE": [1.8, 3.8, 5.2], "range": [1.1, 1.0, 0.9], "range_without_RPBE": [1.1, 1.0, 0.9]}}, "from_the_gas": {"about": "Of an ideal gas that is trapped at every collision, and then either leaves or takes this step, on 15 sites a nm². It assumes a free way to where the path begins, which may be a ready hole in the layer, so the real chance may be orders of magnitude lower.", "collisions_per_site_and_s_at_10_Pa": [4400.0, 4000.0, 3700.0], "log10_chance_per_collision_if_the_way_in_is_free": {"rev-vdW-DF2": [-4.5, -5.4, -6.0], "r²SCAN+rVV10": [-3.8, -4.8, -5.5], "optB88-vdW": [-0.7, -2.2, -3.3], "RPBE": [-50.8, -43.7, -38.6], "range": [50.1, 41.5, 35.3], "range_without_RPBE": [3.8, 3.2, 2.7]}}}, "in_rev-vdW-DF2": {"apart": {"Sc(acac)3*": "C to 1 Sc (×3); O to 1 Al (×2); C to 1 Al and 1 Sc (×2); O to 1 Al and 1 Sc"}, "along_the_path": {"before": {"eV_against_the_top_on_the_structures_mesh": -1.1, "parting_C11–H14_Å": 1.1, "bonded": "Sc to 1 Al; C to 1 Sc (×4); O to 1 Al (×2); C to 1 Al and 1 Sc; O to 1 Al and 1 Sc"}, "top": {"eV_against_the_top_on_the_structures_mesh": 0.0, "parting_C11–H14_Å": 1.61, "bonded": "Sc to 1 Al; C to 1 Sc (×3); O to 1 Al (×2); H to 1 Al; C to 1 Al and 1 Sc; O to 1 Al and 1 Sc"}, "after": {"eV_against_the_top_on_the_structures_mesh": -0.62, "parting_C11–H14_Å": 2.88, "bonded": "Sc to 1 Al; O to 1 Al (×2); C to 1 Sc (×2); H to 1 Al and 1 Sc; C to 1 Al and 1 Sc; O to 1 Al and 1 Sc"}}, "at_the_top": {"bonds_to_the_slab_Å": {"Sc1–Al(s)": [3.43], "C6–Sc(s)": [2.76], "O7–Al(s)": [1.89], "C8–Sc(s)": [2.64], "H14–Al(s)": [1.85], "O15–Al(s)": [1.92], "C36–Sc(s)": [2.51], "C38–Al(s)": [2.22], "C38–Sc(s)": [2.44], "O43–Al(s)": [1.89], "O43–Sc(s)": [2.32]}, "own_bonds_Å": {"C2–C6": 1.5, "Sc1–O7": 2.2, "C6–O7": 1.4, "C6–C8": 1.4, "C8–C10": 1.43, "C10–C11": 1.4, "Sc1–O15": 2.13, "C10–O15": 1.39, "C16–C20": 1.51, "Sc1–O21": 2.09, "C20–O21": 1.28, "C20–C22": 1.41, "C22–C24": 1.4, "C24–C25": 1.5, "Sc1–O29": 2.07, "C24–O29": 1.28, "C30–C34": 1.5, "Sc1–O35": 2.02, "C34–O35": 1.3, "C34–C36": 1.39, "C36–C38": 1.5, "C38–C39": 1.53, "Sc1–O43": 2.2, "C38–O43": 1.51}, "bader_charge_e": -3.24, "bader_charges_e": {"Sc1": 2.07, "C2": 0.04, "C6": 0.36, "O7": -1.35, "C8": -0.15, "C10": 0.42, "C11": -0.06, "O15": -1.33, "C16": 0.01, "C20": 0.78, "O21": -1.19, "C22": -0.06, "C24": 0.77, "C25": 0.01, "O29": -1.18, "C30": 0.02, "C34": 0.69, "O35": -1.19, "C36": -0.21, "C38": -0.22, "C39": 0.02, "O43": -1.32}, "work_function_eV": {"the_layer_alone": 3.73, "with_it": 3.2}, "wavenumbers_cm-1": "1175i 29 35 54 64 75 80 88 90 98 110 124 127 152 152 157 165 171 180 184 190 204 215 224 230 235 244 249 273 280 305 311 326 342 369 376 386 397 404 430 442 472 474 479 489 520 528 530 542 561 612 634 637 646 657 696 711 771 798 833 855 887 900 919 923 930 937 970 984 989 994 996 1000 1010 1011 1012 1021 1056 1103 1104 1176 1179 1205 1246 1262 1265 1325 1335 1339 1342 1343 1345 1376 1383 1405 1409 1411 1412 1418 1419 1422 1423 1424 1439 1441 1489 1508 1514 1548 2903 2918 2939 2942 2952 2974 2979 2999 3003 3005 3005 3027 3027 3045 3048 3049 3054 3058 3110 3118", "to_the_nearest_spectators_Å": ["H31–H(l) 2.07", "H12–H(l) 2.18", "H40–H(l) 2.23"], "structure_Å": "Sc1 0.00 0.00 2.92; C2 -0.41 -4.03 2.98; H3 -1.19 -4.80 3.07; H4 0.49 -4.48 2.52; H5 -0.12 -3.70 3.99; C6 -0.88 -2.84 2.20; O7 0.14 -1.94 1.89; C8 -2.20 -2.39 2.33; H9 -2.91 -3.12 2.73; C10 -2.67 -1.05 2.23; C11 -3.95 -0.61 2.62; H12 -4.58 -1.30 3.18; H13 -4.03 0.44 2.89; H14 -4.88 -0.41 1.33; O15 -1.78 -0.09 1.77; C16 4.15 -0.03 4.46; H17 4.75 -0.76 5.02; H18 4.23 0.94 4.97; H19 4.55 0.09 3.44; C20 2.69 -0.42 4.40; O21 2.05 -0.04 3.36; C22 2.11 -1.11 5.47; H23 2.76 -1.43 6.29; C24 0.74 -1.39 5.58; C25 0.21 -2.13 6.78; H26 1.00 -2.42 7.48; H27 -0.52 -1.49 7.29; H28 -0.34 -3.02 6.44; O29 -0.13 -1.04 4.70; C30 -2.18 3.49 4.15; H31 -2.29 4.56 3.92; H32 -1.99 3.37 5.23; H33 -3.13 2.97 3.93; C34 -1.06 2.84 3.39; O35 -0.73 1.65 3.82; C36 -0.41 3.48 2.34; H37 -0.61 4.54 2.21; C38 0.83 2.90 1.71; C39 2.00 2.94 2.69; H40 2.31 3.99 2.84; H41 1.69 2.54 3.67; H42 2.86 2.36 2.33; O43 0.48 1.47 1.36; Al(s) 1.31 0.73 -0.17; Sc(s) -2.14 -2.96 -0.25; Al(s) 0.72 -2.04 0.10; Al(s) -4.33 -1.07 -0.30; Al(s) -1.76 -0.09 -0.15; Sc(s) -0.90 2.73 -0.01; Al(s) 1.80 3.70 -0.12; H(l) -3.00 5.40 2.16; H(l) -5.93 -2.54 2.01; H(l) 1.32 5.86 2.14"}}, "notes": ["Sc(acac)3* is bound differently on the clean face (Sc to 3 Al; C to 1 Sc (×2); O to 1 Al (×2); C to 1 Al and 1 Sc; C to 1 Al; O to 1 Al and 1 Sc; O to 1 Sc), so the two faces' values are of unlike states.", "In RPBE the reactant lies above the free molecule at this structure, so barriers and rates from that state mean little there."], "doubts": ["The barrier to getting through the layer from the gas has no estimate here, and may be what limits this step."], "run_times": ["a search for a fragment's layers with the learned potential PET-MAD (224 atoms): 5,656 s on 16 vCPUs (AMD EPYC).", "anneals by molecular dynamics, and relaxations with a learned potential, and not DFT (152 atoms): 88 s on one shared H100.", "relaxations with a learned potential, and not DFT (152 atoms): 1 s on one shared H100.", "rev-vdW-DF2 relaxation of a slab in our DFT code, 4 runs (152 atoms): 91 to 899 s each on 16 vCPUs (AMD EPYC, Intel Xeon).", "rev-vdW-DF2 single point on a slab in our DFT code, with a search for lower electronic states, 4 runs (152 to 195 atoms): 67 to 337 s each on 16 vCPUs (AMD EPYC, Intel Xeon).", "a search for a fragment's poses with the learned potential PET-MAD (155 atoms): 2,924 s on 16 vCPUs (AMD EPYC).", "a search for a step's saddles with the learned potential PET-MAD, 2 runs (155 to 195 atoms): 1,093 to 2,246 s each on 16 vCPUs (AMD EPYC, Intel Xeon).", "a search for a fragment's poses among spectators with the learned potential PET-MAD (195 atoms): 2,299 s on 16 vCPUs (AMD EPYC).", "rev-vdW-DF2 search for a saddle and its ends in our DFT code, with the learned potential PET-MAD choosing the steps (195 atoms): 1,902 s on 16 vCPUs (Intel Xeon).", "r²SCAN+rVV10 single point on a slab in our DFT code, with a search for lower electronic states, 2 runs (152 to 195 atoms): 133 to 293 s each on 16 vCPUs (AMD EPYC, Intel Xeon).", "optB88-vdW single point on a slab in our DFT code, with a search for lower electronic states, 2 runs (152 to 195 atoms): 62 to 130 s each on 16 vCPUs (AMD EPYC, Intel Xeon).", "RPBE single point on a slab in our DFT code, with a search for lower electronic states, 2 runs (152 to 195 atoms): 37 to 40 s each on 16 vCPUs (AMD EPYC).", "rev-vdW-DF2 force constants of an adsorbate by finite differences in our DFT code, 8 runs (195 atoms): 631 to 3,144 s each on 16 vCPUs (AMD EPYC, Intel Xeon)."]}